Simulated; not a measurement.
{"formula": "Na3Co(CO3)2Cl", "space_group": "Fd-3", "property": "orbital make-up of the electronic states", "method": {"name": "r²SCAN+U (U = 2.3 eV on Co), with Löwdin's projections of the states", "program": "our DFT code", "known_error": "In our tests on eleven compounds of Cr to Ni, VASP's U, which acts on other orbitals than our DFT code's, gave the d states 1 to 9 points more of the valence edge, in one made the lowest empty state another band's, and moved the d states' centre up by up to 0.4 eV and the anion's p down by up to 0.6 in the five where those were compared, while another choice of orbitals often changes a share by 10 to 60% of itself."}, "notes": ["Our DFT code projects the states on free atoms' orbitals, made orthogonal by Löwdin's method, and our own script averages over energy, so counts and shares are approximate.", "A shell's centre is the mean energy of the middle 80% of its filled states, over all its element's atoms, and its marks are the means around their 10% and 90% points. Its count includes its share of the bonds, so a formally empty shell has one too.", "What a shell has below the lowest energy that is counted, as in the 2s bands of N, O and F, is left out, so its count can be short.", "Energies are from the valence-band top, and states are counted down to −12 eV. A shell may have gaps between its marks, so its centre is a mean and needn't be a level. Weight in a distant band can pull a mark far out, and the centre too.", "The U lowers the filled states of the shell that it acts on and raises the empty ones, so these figures depend on its size.", "The shares of the highest filled and the lowest empty state are means over any states that are degenerate with them. Those within 0.3 eV can differ, since a flatter band nearby can outweigh that state.", "The rest of the states lies in shells that aren't named, such as most elements' outer s, or in no orbital, as between the atoms. Most metals' empty p shells aren't projected on, so their neighbours' counts and shares take in part of that weight.", "The remaining notes are on the crystal's structure and ground state.", "In our tests on oxides, the gap in r²SCAN with a U missed measured ones by 0.5 eV on average, and was about as often too wide as too narrow.", "r²SCAN+U can choose the wrong magnetic order, or give one to a crystal that really has none."], "caution": "The crystal's structure or ground state is in some doubt; see the notes after the results.", "values": {"filled_shells": {"Co 3d": {"electrons_per_atom": 7.2, "centre_eV": -2.56, "lower_mark_eV": -5.3, "upper_mark_eV": -0.4}, "C 2p": {"electrons_per_atom": 1.4, "centre_eV": -6.58, "lower_mark_eV": -7.3, "upper_mark_eV": -5.4}, "O 2p": {"electrons_per_atom": 4.9, "centre_eV": -3.7, "lower_mark_eV": -7.8, "upper_mark_eV": -0.9}, "Cl 3p": {"electrons_per_atom": 5.8, "centre_eV": -2.14, "lower_mark_eV": -2.7, "upper_mark_eV": -1.7}}, "shares_within_0.3_eV_of_the_valence_band_top_percent": {"O 2p": 53, "Co 3d": 45, "the rest": 1}, "shares_within_0.3_eV_of_the_conduction_band_bottom_percent": {"Co 3d": 94, "O 2p": 3, "C 2p": 1, "the rest": 2}, "shares_of_the_highest_filled_state_percent": {"O 2p": 50, "Co 3d": 48, "the rest": 1}, "shares_of_the_lowest_empty_state_percent": {"Co 3d": 92, "C 2p": 1, "O 2p": 1, "the rest": 5}}, "structure": {"origin_choice": 2, "cell": {"a": 13.992}, "sites": [["Na", "48f", 0.4007, 0.125, 0.125], ["Co", "16c", 0, 0, 0], ["C", "32e", 0.2175, 0.2175, 0.2175], ["O", "96g", 0.017, 0.1027, 0.2748], ["Cl", "16d", 0.5, 0.5, 0.5]], "relaxed_in": "r²SCAN+U (U = 2.3 eV on Co)", "starting_structure": "a measured one from the Crystallography Open Database"}, "ground_state": {"method": "r²SCAN+U", "program": "our DFT code", "energy_above_hull_meV_per_atom": 0, "magnetic_order": "antiferromagnetic"}, "notes_on_the_results": {"notes": ["The remaining notes are on the crystal's structure and ground state.", "The electrons with a U may settle in several states, and this is the lowest that a search found in this cell.", "The search for the ground state also went on from the structure and moments of another calculation of this crystal, which had ended lower than its usual starts, and whose times aren't counted here. That calculation began from the same starting structure."]}, "run_times": {"this_property": ["Our DFT code, r²SCAN+U single point with density of states (52 atoms, 36 k-points, 392-point k-mesh for the density of states, spin-polarised): 14 min on 16 vCPUs (Intel Xeon)."]}}